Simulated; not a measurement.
{"formula": "Li2Ac3OsO9", "space_group": "P-3m1", "property": "magnetic ground state among collinear orders", "method": {"name": "r²SCAN", "program": "dft", "known_error": "On oxides and halides that come out as metals without a U in our tests, it told rightly whether a magnet has a net moment or is an antiferromagnet in 25 of 44, and gave moments to 32 of 38 that have no magnetic order."}, "notes": ["The moments are spins alone, and a site's is that within a sphere whose radius is about 0.4 of its atom's shortest bond. That holds only a third to three quarters of a 4d or 5d ion's spin.", "A label such as O1 counts that element's sites, in the structure's order.", "The values with spin–orbit coupling rest on a further run, with no atom moved and the spins started along c. All the others leave it out.", "The polarisation is averaged over about 0.1 eV.", "Without a U, r²SCAN can turn an insulating oxide or halide with moments into a metal.", "The magnetic orders were compared without spin–orbit coupling, which is strong on Os, and can change which is lowest.", "r²SCAN can give a metal moments that are too large, or that the real one lacks, and can choose the wrong order."], "caution": "Some of these results are doubtful; see the notes after them.", "structure": {"cell": {"a": 5.61, "c": 6.922}, "sites": [["Li", "2d", "1/3", "2/3", 0.166], ["Ac", "1a", 0, 0, 0], ["Ac", "2d", "1/3", "2/3", 0.7288], ["Os", "1b", 0, 0, 0.5], ["O", "3e", 0.5, 0, 0], ["O", "6i", 0.157, 0.843, 0.3404]], "relaxed_in": "r²SCAN", "starting_structure": "a calculated one from the Alexandria database"}, "values": {"magnetic_order": "ferromagnetic", "kind_of_order_is_decided_in_this_method": true, "net_moment_μB_per_formula_unit": 1.0, "magnetisation_T": 0.062, "site_moments_μB": {"Os": 0.5, "O1": -0.04, "O2": 0.04}, "spin_polarisation_at_fermi_level_percent": 100, "whole_band_gap_of_the_insulating_spin_eV": 0.54, "with_spin_orbit": {"sizes_of_spin_moments_μB": {"Os": 0.46}, "net_spin_moment_μB_per_formula_unit": 0.95}, "without_it_on_the_same_k_points": {"sizes_of_spin_moments_μB": {"Os": 0.5}, "net_spin_moment_μB_per_formula_unit": 1.0}, "list_of_orders": [{"order": "parallel spins", "energy_meV_per_magnetic_atom": 0}, {"order": "spins opposed in none of the Os–Os pairs at 5.61 Å and all at 6.92 Å", "energy_meV_per_magnetic_atom": 6.0}, {"order": "spins opposed in 1/3 of the Os–Os pairs at 5.61 Å and none at 6.92 Å", "energy_meV_per_magnetic_atom": 16.7}, {"order": "spins opposed in 2/3 of the Os–Os pairs at 5.61 Å and all at 6.92 Å", "energy_meV_per_magnetic_atom": 45}]}, "ground_state": {"method": "r²SCAN", "program": "dft", "energy_above_hull_meV_per_atom": 47}, "notes_on_the_results": {"notes": ["By their coarse meshes of k-points, the list's energies can be several meV off.", "This is the lowest state found from eight collinear starts. The list's distances and energies, per Os, are from rougher runs with fewer k-points, on the structure relaxed from parallel spins. With the two compared states relaxed and with the full k-points, the best other state lies 4.8 meV per Os higher. The list leaves out further states, from +46 up.", "The Os ions lie on a symmetry axis and, by a rough count from the net moment, may have their d level partly filled. Uniform strains that split it led to no clearly lower state, but no run started from a Jahn–Teller distortion that alternates from ion to ion. So r²SCAN could have missed a gap that needs such a distortion, or an order of the orbitals or charges.", "It is a half-metal, with its gap in the minority spin."]}}